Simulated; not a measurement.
{"formula": "C14H18N4O3", "space_group": "P-1", "property": "spin–orbit splittings at the band edges", "method": {"name": "r²SCAN with spin–orbit coupling", "program": "dft", "known_error": "In our tests on 11 semiconductors with no atom heavier than tellurium, r²SCAN's split-off energies were typically 5% under the measured ones (in Carrier and Wei, arXiv:cond-mat/0403409), while its gaps are usually too narrow, and its spin splittings have had only one test against measurement (Sakano et al., arXiv:1205.3005)."}, "notes": ["The bands, and so the gap, were made self-consistent with spin–orbit coupling, with no atom moved.", "The crystal has an inversion, which with time reversal keeps every level twofold, so no band's spins are split.", "Coordinates of k are in the reciprocal axes of the conventional cell.", "The remaining notes are on the crystal's structure and ground state.", "In a crystal of molecules, the gap in r²SCAN+rVV10 was typically 35 to 45% narrower than by G₀W₀ in our tests."], "values": {"r²SCAN_gap_without_the_coupling_eV": 3.5, "r²SCAN_gap_with_the_coupling_eV": 3.5, "valence_top_at": "near k = (−0.25, 0.54, 0.12)", "conduction_bottom_at": "zone-boundary point k = (0.5, 0, −0.5)", "valence_spin_splitting_meV": 0, "valence_spin_splitting_coefficient_α_eV_Å": 0, "conduction_spin_splitting_meV": 0, "conduction_spin_splitting_coefficient_α_eV_Å": 0}, "structure": {"cell": {"a": 7.758, "b": 10.301, "c": 10.489, "alpha": 105.96, "beta": 103.01, "gamma": 111.53}, "sites": [["C", "2i", 0.0073, 0.3138, 0.1326], ["C", "2i", 0.0683, 0.586, 0.2065], ["C", "2i", 0.1172, 0.4602, 0.1464], ["C", "2i", 0.1591, 0.2215, 0.9966], ["C", "2i", 0.1709, 0.684, 0.364], ["C", "2i", 0.1952, 0.8323, 0.4108], ["C", "2i", 0.2228, 0.6236, 0.4612], ["C", "2i", 0.2688, 0.4797, 0.0887], ["C", "2i", 0.2682, 0.1349, 0.5155], ["C", "2i", 0.2711, 0.9206, 0.5564], ["C", "2i", 0.2947, 0.711, 0.607], ["C", "2i", 0.3179, 0.8594, 0.6549], ["C", "2i", 0.3372, 0.5164, 0.6669], ["C", "2i", 0.4037, 0.9842, 0.135], ["H", "2i", 0.0923, 0.4652, 0.8166], ["H", "2i", 0.1086, 0.7098, 0.8222], ["H", "2i", 0.0898, -0.003, 0.9142], ["H", "2i", 0.0927, 0.6596, 0.1474], ["H", "2i", 0.1111, 0.0776, 0.4465], ["H", "2i", 0.1508, 0.8762, 0.3334], ["H", "2i", 0.2023, 0.5082, 0.4224], ["H", "2i", 0.1866, 0.4289, 0.5959], ["H", "2i", 0.2664, 0.1121, 0.866], ["H", "2i", 0.3101, 0.2514, 0.5812], ["H", "2i", 0.3331, 0.908, 0.183], ["H", "2i", 0.3606, 0.1335, 0.4508], ["H", "2i", 0.3504, 0.0696, 0.1443], ["H", "2i", 0.3686, 0.9199, 0.0235], ["H", "2i", 0.3795, 0.4979, 0.7639], ["H", "2i", 0.4137, 0.7117, 0.1783], ["H", "2i", 0.4428, 0.5127, 0.6137], ["H", "2i", 0.5117, 0.6264, 0.0657], ["O", "2i", 0.3041, 0.0668, 0.6134], ["O", "2i", 0.3462, 0.6629, 0.711], ["O", "2i", 0.3837, 0.9451, 0.7972], ["N", "2i", 0.0282, 0.1937, 0.0632], ["N", "2i", 0.1577, 0.0991, 0.9062], ["N", "2i", 0.2851, 0.3601, 0.0112], ["N", "2i", 0.3992, 0.618, 0.1045]], "relaxed_in": "r²SCAN+rVV10", "starting_structure": "a measured one from the Crystallography Open Database"}, "ground_state": {"method": "r²SCAN+rVV10", "program": "dft", "energy_above_hull_meV_per_atom": 206, "magnetic_order": "none"}, "notes_on_the_results": {"notes": ["Without the coupling, neither edge is a threefold level that lies clear of the other bands, so no split-off energy is given."]}, "run_times": {"this_property": ["r²SCAN single point, 2 runs (78 atoms): 22 s (18 k-points) and 35 s (60 k-points) on 16 vCPUs (Intel Xeon).", "r²SCAN single point with band energies, 3 runs (78 atoms, 18 k-points): from 17 s (bands at 15 k-points) to 42 s (bands at 66 k-points) on 16 vCPUs (Intel Xeon), summing to 92 s.", "r²SCAN+SOC single point with band energies (78 atoms, 18 k-points, with a search for the band edges over many further k-points): 51 s on 16 vCPUs (Intel Xeon).", "Together these used 53 vCPU-minutes."]}}